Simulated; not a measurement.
{"formula": "La3GaSi2", "space_group": "Pnma", "property": "magnetic ground state among collinear orders", "method": {"name": "r²SCAN", "program": "dft", "known_error": "On metals with no moment on V to Ni or in an f shell in our tests, it told rightly whether a magnet has a net moment or is an antiferromagnet in 4 of 7, gave moments to 7 of 18 that have no magnetic order, and made weak magnets' moments several times too large. Its competing phases and elements may have used any of our builds. Put on one zero, their energies agreed within 0.13 meV per atom in nine of ten, but about one magnetic run in fifty ended in another state."}, "notes": ["The moments are spins alone, and a site's is that within a sphere whose radius is about 0.4 of its atom's shortest bond.", "A label such as La1 counts that element's sites, in the structure's order.", "r²SCAN can give a metal moments that are too large, or that the real one lacks, and can choose the wrong order."], "caution": "Some of these results are doubtful; see the notes after them.", "structure": {"cell": {"a": 12.257, "b": 4.276, "c": 12.313}, "sites": [["La", "4c", 0.0625, 0.25, 0.1165], ["La", "4c", 0.1902, 0.25, 0.7997], ["La", "4c", 0.3813, 0.25, 0.0616], ["Ga", "4c", 0.1395, 0.25, 0.3621], ["Si", "4c", 0.302, 0.25, 0.4887], ["Si", "4c", 0.4637, 0.25, 0.819]], "relaxed_in": "r²SCAN", "starting_structure": "a calculated one from the Alexandria database"}, "values": {"magnetic_order": "antiferromagnetic", "kind_of_order_is_decided_in_this_method": true, "net_moment_μB_per_formula_unit": 0.0, "site_moments_μB": {"La1": [0.19, -0.19], "La2": [0.13, -0.13], "La3": [0.05, -0.05]}, "list_of_orders": [{"order": "the ground state's order (spins opposed in all of the La1–La1 pairs at 6.96 Å)", "energy_meV_per_magnetic_atom": -7.0}, {"order": "spins opposed in half of the La1–La1 pairs at 6.96 Å", "energy_meV_per_magnetic_atom": -2.4}, {"order": "parallel spins", "energy_meV_per_magnetic_atom": 0}, {"order": "no moments", "energy_meV_per_magnetic_atom": 40}]}, "ground_state": {"method": "r²SCAN", "program": "dft", "energy_above_hull_meV_per_atom": 59}, "notes_on_the_results": {"notes": ["By their coarse meshes of k-points, the list's energies can be several meV off.", "Spins are parallel out to 4.28 Å, and opposed in all of the La1–La2 pairs at 4.34 Å and in none at 6.00 Å.", "This is the lowest state found from 11 collinear starts. The list's distances and energies, per magnetic atom, are from rougher runs with fewer k-points, on the structure relaxed from parallel spins. With the full k-points, and relaxed only where that promised a gain, this state lies 7.7 meV per magnetic atom below parallel spins. Relaxing this order promised next to no gain, so its structure is the one to which the parallel start relaxed. The atoms that count as magnetic here are 2/3 of the La."]}}